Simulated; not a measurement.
{"formula": "Tm3Ir", "space_group": "Pnma", "property": "Bader charges", "method": {"name": "r²SCAN, with Bader's analysis of the density", "program": "our DFT code", "known_error": "In our tests on ten compounds of lanthanides with 4f in the core, our DFT code's charge on the lanthanide was 0.03 to 0.08 e higher than VASP's, and no other element's differed by more."}, "notes": ["Sites are numbered by element in the order of the structure's list, and are given only where an element's atoms differ by 0.05 e or more.", "A Bader charge is not an oxidation state: in a salt it's usually smaller, and in an alloy it also counts how the atoms share the space.", "Our own script averages the atoms' charges, and gives any maximum of the density on a bond between two like atoms of a non-metal or metalloid to those atoms.", "Electrons between the atoms, as in an electride, count as an atom's unless the density has a maximum there.", "The values leave out spin–orbit coupling.", "The remaining notes are on the crystal's structure and ground state.", "Tm is calculated as trivalent, with its 4f electrons held in the core, so their moment and levels are left out. Its PAW file is pslibrary's, regenerated with an added f projector that was set by agreement with VASP.", "The ground state's values with spin–orbit coupling are our DFT code's without it, plus the changes that VASP finds in r²SCAN, since our DFT code can't add it with our PAW files that hold 4f electrons in the core."], "values": {"mean_charges_e": {"Tm": 1.01, "Ir": -3.02}, "charges_of_unlike_sites_e": {"Tm1": 0.89, "Tm2": 1.06}, "mean_basin_volumes_Å3": {"Tm": 21.4, "Ir": 36.4}}, "structure": {"cell": {"a": 7.11, "b": 8.924, "c": 6.347}, "sites": [["Tm", "4c", 0.0357, 0.25, 0.1208], ["Tm", "8d", 0.1754, 0.061, 0.6777], ["Ir", "4c", 0.3889, 0.25, 0.9664]], "relaxed_in": "r²SCAN", "starting_structure": "a calculated one from the Materials Project"}, "ground_state": {"method": "r²SCAN", "program": "our DFT code", "energy_above_hull_meV_per_atom": 0, "magnetic_order_without_4f_moments": "none"}, "run_times": {"this_property": ["Our DFT code, r²SCAN single point with Bader charges (16 atoms, 240 k-points): 32 s on 16 vCPUs (AMD EPYC)."]}}